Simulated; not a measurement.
{"formula": "Sc3P", "space_group": "Pnma", "property": "Bader charges", "method": {"name": "r²SCAN, with Bader's analysis of the density", "program": "our DFT code", "known_error": "In our tests on over 100 crystals, our DFT code's and VASP's mean charges of an element differed by 0.01 e in the median, and by about 0.3 e at most, in perchlorates, where our DFT code's match a calculation with all the electrons."}, "notes": ["A Bader charge is not an oxidation state: in a salt it's usually smaller, and in an alloy it also counts how the atoms share the space.", "Our own script averages the atoms' charges, and gives any maximum of the density on a bond between two like atoms of a non-metal or metalloid to those atoms.", "Electrons between the atoms, as in an electride, count as an atom's unless the density has a maximum there."], "values": {"mean_charges_e": {"Sc": 0.78, "P": -2.34}, "mean_basin_volumes_Å3": {"Sc": 17.9, "P": 28.8}}, "structure": {"cell": {"a": 6.788, "b": 8.436, "c": 5.767}, "sites": [["Sc", "4c", 0.0268, 0.25, 0.1419], ["Sc", "8d", 0.1752, 0.0505, 0.6503], ["P", "4c", 0.3734, 0.25, 0.9279]], "relaxed_in": "r²SCAN", "starting_structure": "a calculated one from the Materials Project"}, "ground_state": {"method": "r²SCAN", "program": "our DFT code", "energy_above_hull_meV_per_atom": 0, "magnetic_order": "none"}, "run_times": {"this_property": ["Our DFT code, r²SCAN single point with Bader charges (16 atoms, 280 k-points): 22 s on 16 vCPUs (AMD EPYC)."]}}